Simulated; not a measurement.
{"formula": "CuCrHfS4", "space_group": "Cm", "property": "electric field gradients and quadrupole couplings", "method": {"name": "r²SCAN", "program": "dft", "known_error": "In our tests on 74 crystals, none a known magnet or with a U, 83 quadrupole couplings lay typically 10% from the measured ones, but small ones can be far off, and in four salts with nearly degenerate d orbitals Fe's Mössbauer splittings were mostly 1.6 to 3 times too large."}, "notes": ["The gradients are for atoms at rest. Vzz is the tensor's principal value of largest size. A coupling is the size of eQVzz/h, for the isotope's tabulated quadrupole moment Q (Stone, IAEA, INDC(NDS)-0833, 2021). A site's number counts its element's sites in the structure's order.", "Spin–orbit coupling is left out, which can move the gradients at and beside Hf. In our tests it moved some heavy elements' by next to nothing, and Bi's in Bi₂Se₃ by over half.", "The gradients are those of the magnetic state, whose order, uneven filling of the orbitals or slight distortion can give a site a gradient or an asymmetry that the structure's symmetry forbids. Where it makes a site's atoms differ, the largest is given. An NQR line leaves out the hyperfine field of that order, which would split it.", "The remaining notes are on the crystal's structure and ground state.", "r²SCAN can choose the wrong magnetic order, or give one to a crystal that really has none."], "caution": "The crystal's structure or ground state is in some doubt; see the notes after the results.", "structure": {"cell": {"a": 12.552, "b": 3.58, "c": 6.156, "beta": 98.8}, "sites": [["Cu", "2a", 0, 0, 0], ["Cr", "2a", 0.2177, 0, 0.0653], ["Hf", "2a", 0.712, 0, 0.5598], ["S", "2a", 0.0974, 0, 0.7065], ["S", "2a", 0.3253, 0, 0.4253], ["S", "2a", 0.5968, 0, 0.1838], ["S", "2a", 0.8229, 0, -0.0543]], "relaxed_in": "r²SCAN", "starting_structure": "a calculated one from the Materials Project"}, "values": {"sites": {"Cu": {"Vzz_1e21_V_per_m2": -3.2, "asymmetry": 0.0, "Vzz_axis": "along a (towards a neighbouring S)", "isotope": "63Cu", "quadrupole_coupling_size_MHz": 17.0, "highest_NQR_line_MHz": 8.51}, "Cr": {"Vzz_1e21_V_per_m2": -1.9, "asymmetry": 0.31, "isotope": "53Cr", "quadrupole_coupling_size_MHz": 6.91, "highest_NQR_line_MHz": 3.51}, "Hf": {"Vzz_1e21_V_per_m2": 6.97, "asymmetry": 0.61, "isotope": "177Hf", "quadrupole_coupling_size_MHz": 568, "highest_NQR_line_MHz": 117}, "S1": {"Vzz_1e21_V_per_m2": 4.39, "asymmetry": 0.7, "isotope": "33S", "quadrupole_coupling_size_MHz": 7.36, "highest_NQR_line_MHz": 3.97}, "S2": {"Vzz_1e21_V_per_m2": 4.71, "asymmetry": 0.25, "isotope": "33S", "quadrupole_coupling_size_MHz": 7.91, "highest_NQR_line_MHz": 4.0}, "S3": {"Vzz_1e21_V_per_m2": 4.25, "asymmetry": 0.76, "isotope": "33S", "quadrupole_coupling_size_MHz": 7.13, "highest_NQR_line_MHz": 3.89}, "S4": {"Vzz_1e21_V_per_m2": -4.09, "asymmetry": 0.01, "isotope": "33S", "quadrupole_coupling_size_MHz": 6.87, "highest_NQR_line_MHz": 3.43}}}, "ground_state": {"method": "r²SCAN", "program": "dft", "energy_above_hull_meV_per_atom": 53, "magnetic_order": "antiferromagnetic"}, "notes_on_the_results": {"notes": ["By Löwdin's projections, Cu's d orbitals hold 9.77 electrons, and dxy + dx²−y² − (dxz + dyz)/2 − dz² is +0.06, with z along the axis of Vzz. These counts move charge from anions to cations, so they compare only between sites with like neighbours, and to about 0.03 electron. A positive imbalance makes Vzz more positive, but uneven p orbitals, which aren't counted, often outweigh it.", "The remaining notes are on the crystal's structure and ground state.", "The crystal's relaxation moved far from the starting structure.", "The crystal lies 53 meV per atom above another structure of this formula, one from the Materials Project in space group Imma.", "Without a U, the gap in r²SCAN of a compound with moments on an open d shell can be several times too narrow."]}, "run_times": {"this_property": ["r²SCAN single point with electric field gradients (14 atoms, 135 k-points, spin-polarised): 53 s on 16 vCPUs (Intel Xeon).", "r²SCAN single point (14 atoms, 135 k-points, spin-polarised): 68 s on 16 vCPUs (Intel Xeon).", "Together these used 32 vCPU-minutes."]}}